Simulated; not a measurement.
{"formula": "Y4BeI5", "space_group": "C2/m", "property": "relaxed structure and formation energy", "method": {"name": "r²SCAN+rVV10", "program": "our DFT code"}, "notes": ["A learned potential took the relaxation's first steps, and DFT finished it. No distortion of lower symmetry was looked for, except any that an order of spins or orbitals brings, so the crystal may be unstable against one.", "The values with spin–orbit coupling rest on a further run, with no atom moved. All the others leave it out. In our tests on six compounds, our DFT code and VASP differed by 0.01 eV per atom on average in the coupling's effect on the formation energy.", "The hull is built from a list of measured and predicted phases of these elements, in the same method. Most of those were relaxed by a learned potential and then loosely by DFT, which in a few left the potential's cell as it was.", "In our tests the cohesive energies of 22 transition metals missed by 0.4 eV per atom on average, and a compound carries its elements' errors in proportion.", "The states at the Fermi level are averaged over about 0.1 eV.", "A label such as Y1 counts that element's sites, in the structure's order.", "Our list of phases has no other structure of this formula, so none was compared."], "values": {"formation_energy_eV_per_atom": -1.158, "energy_above_hull_meV_per_atom": 0, "cohesive_energy_eV_per_atom": 4.01, "band_gap_eV": 0.0, "states_at_fermi_level_per_eV_per_atom": 0.31, "unenhanced_sommerfeld_coefficient_mJ_per_K2_per_mol_of_atoms": 0.73, "density_g_per_cm3": 5.12, "volume_Å3_per_atom": 32.43, "magnetic_order": "none", "formation_energy_with_spin_orbit_eV_per_atom": -1.144, "band_gap_with_spin_orbit_eV": 0.0, "states_at_fermi_level_with_spin_orbit_per_eV_per_atom": 0.31, "dimensions_of_bonding": 3, "is_polar": false, "nearest_neighbours_Å": {"Y–Be": 2.64, "Y–I": 3.08}, "neighbours": {"Y1": "1 Be at 2.64 Å and 5 I (2 at 3.08, 2 at 3.13 and 1 at 3.34 Å)", "Y2": "2 Be at 2.74 Å (96° apart), 4 I (1 at 3.14, 2 at 3.23 and 1 at 3.24 Å) and 5 Y (1 at 3.68, 2 at 3.78 and 2 at 3.83 Å)", "Be": "6 Y (2 at 2.64 and 4 at 2.74 Å) [octahedron, angles 84 to 96°]", "I1": "4 Y at 3.23 Å", "I2": "4 Y (2 at 3.13, 1 at 3.24 and 1 at 3.34 Å)", "I3": "3 Y (2 at 3.08 and 1 at 3.14 Å)"}, "lowest_mixture_of_other_formulas": [{"formula": "Y10Be2I15", "space_group": "P-1", "share_of_atoms": 0.9, "formation_energy_eV_per_atom": -1.272, "structure_is_by_analogy": true}, {"formula": "Y", "share_of_atoms": 0.064}, {"formula": "YBe13", "space_group": "Fm-3c", "share_of_atoms": 0.036, "formation_energy_eV_per_atom": -0.199, "structure_is_from": "the Materials Project"}], "energy_above_that_mixture_meV_per_atom": -5}, "structure": {"cell": {"a": 18.868, "b": 4.05, "c": 8.711, "beta": 103.02}, "sites": [["Y", "4i", 0.1438, 0, 0.0752], ["Y", "4i", 0.5, 0, 0.2111], ["Be", "2a", 0, 0, 0], ["I", "2c", 0, 0, 0.5], ["I", "4i", 0.3255, 0, 0.1759], ["I", "4i", 0.3312, 0, 0.6512]], "relaxed_in": "r²SCAN+rVV10", "before_relaxation": {"source": "a calculated one from the Alexandria database", "space_group": "C2/m", "cell": {"a": 19.184, "b": 4.074, "c": 8.853, "beta": 102.64}, "sites": [["Y", "4i", 0.1415, 0, 0.073], ["Y", "4i", 0.4995, 0, 0.2086], ["Be", "2a", 0, 0, 0], ["I", "2c", 0, 0, 0.5], ["I", "4i", 0.3257, 0, 0.1718], ["I", "4i", 0.3336, 0, 0.6575]]}}, "notes_on_the_results": {"notes": ["Through its 5 I, Y1 shares edges with 4 Y, and corners with 5 Y (Y–I–Y 74 to 170°). Through its 4 I, Y2 shares an edge with 1 Y, and corners with 9 Y (Y–I–Y 74 to 180°). That count leaves out Be.", "The formation energy is relative to hcp Y (ferromagnetic in r²SCAN+rVV10, unlike the real metal; the moments lower that metal by about 40 meV per Y atom), hcp Be and solid I₂.", "The relaxed crystal is itself among the listed phases, one from Alexandria.", "No lower state came from starting with parallel or opposed spins."], "on_the_method": {"known_error": "On compounds with a large volume per atom in our tests, it missed measured formation enthalpies by 0.06 eV per atom and volumes by 1.7% on average. Its competing phases and elements may have used any of our builds. Put on one zero, their energies agreed within 0.13 meV per atom in nine of ten, but about one magnetic run in fifty ended in another state."}}, "run_times": {"relaxation_and_ground_state": ["The learned potential PET-MAD, first guess at the structure, which DFT may not use (10 atoms): 13 s on 4 vCPUs (Intel Xeon).", "Our DFT code, r²SCAN+rVV10 single point, 4 runs (10 atoms): from 12 s (80 k-points, light settings) to 35 s (36 k-points, spin-polarised) on 4 vCPUs (Intel Xeon), summing to 78 s.", "Our DFT code, r²SCAN+rVV10 single point, 9 runs: from 6 s to 36 s (both of those: 10 atoms, 80 k-points, spin-polarised, light settings) on 16 vCPUs, summing to 2.3 min.", "Our DFT code, r²SCAN+rVV10 relaxation (10 atoms, 135 k-points, 5 steps): 12 s on 16 vCPUs (Intel Xeon).", "Our DFT code, r²SCAN+rVV10 single point with band energies (10 atoms, 160 k-points, bands at 225 k-points): 23 s on 16 vCPUs (Intel Xeon).", "Our DFT code, r²SCAN+rVV10 single point with density of states (10 atoms, 80 k-points, 640-point k-mesh for the density of states): 8 s on 16 vCPUs (AMD EPYC).", "Our DFT code, r²SCAN+rVV10+SOC single point with density of states (10 atoms, 80 k-points, 640-point k-mesh for the density of states): 98 s on 16 vCPUs (Intel Xeon).", "Together these used 81 vCPU-minutes."]}}